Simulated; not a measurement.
{"formula": "K2CrO4", "space_group": "Pnma", "property": "relaxed structure and ground state", "method": {"name": "SCAN", "program": "VASP 6.6.1", "in_general": "The crystal is relaxed with density functional theory in VASP, a plane-wave PAW code, using SCAN, a meta-GGA functional, with spin. DFT starts from a learned potential's guess (PET-MAD or PET-OMat) where that lies near the starting structure, and from the starting structure too where the guess goes far. A few collinear magnetic orders are tried wherever a moment survives, and the relaxation keeps the starting symmetry unless such an order lowers it. All this is at 0 K, for perfectly ordered crystals, without zero-point energy, spin–orbit coupling, a Hubbard U or long-range dispersion forces. VASP gives the energies, forces and stresses, and our own optimiser moves the atoms and the cell, with the stress corrected for the finite cutoff."}, "structure": {"cell": {"a": 7.595, "b": 5.82, "c": 10.282}, "sites": [["K", "4c", 0.0136, 0.25, 0.1974], ["K", "4c", 0.3365, 0.25, 0.9152], ["Cr", "4c", 0.2705, 0.25, 0.5779], ["O", "4c", 0.1997, 0.25, 0.4269], ["O", "4c", 0.4855, 0.25, 0.5816], ["O", "8d", 0.1946, 0.0204, 0.651]], "relaxed_in": "SCAN", "starting_structure": "a measured one from the Crystallography Open Database", "before_relaxation": {"space_group": "Pnma", "cell": {"a": 7.663, "b": 5.922, "c": 10.388}, "sites": [["K", "4c", 0.0111, 0.25, 0.1998], ["K", "4c", 0.3346, 0.25, 0.9145], ["Cr", "4c", 0.271, 0.25, 0.5794], ["O", "4c", 0.1976, 0.25, 0.43], ["O", "4c", 0.4845, 0.25, 0.58], ["O", "8d", 0.1978, 0.0233, 0.6529]]}}, "values": {"volume_Å3_per_atom": 16.23, "density_g_per_cm3": 2.84, "formation_energy_eV_per_atom": -2.178, "band_gap_eV": 3.35, "least_direct_gap_eV": 3.35, "magnetic_order": "none"}, "measured": ["Measured at an unlisted temperature: a = 7.663 Å, b = 5.922 Å and c = 10.388 Å (McGinnety, Acta Crystallographica B, 1972; COD 9007570). The relaxed volume is 3.6% smaller. In the measured cell, the relaxed fractional coordinates put every atom within 0.04 Å of its measured place."], "notes_on_the_results": {"notes": ["Relaxed K₂CrO₄: space group Pnma, 28 atoms in the primitive cell, 16.23 Å³ per atom, 2.84 g/cm³", "Neighbours: K1 has 9 O at 2.70 to 3.14 Å. K2 has 10 O at 2.67 to 3.21 Å [1 more O at 3.61 Å]. Cr has 4 O (1 at 1.63 and 3 at 1.64 Å) [CrO₄ tetrahedron]. O1 has 1 Cr at 1.64 Å and 5 K at 2.70 to 3.20 Å. O2 has 1 Cr at 1.63 Å and 4 K (1 at 2.67, 1 at 2.88 and 2 at 3.14 Å). O3 has 1 Cr at 1.64 Å and 5 K at 2.72 to 3.21 Å. The shortest K–Cr distance is 3.30 Å and K–K 3.80 Å.", "Formation energy: −2.178 eV per atom, from bcc K (space group Im-3m), antiferromagnetic bcc Cr (space group Im-3m) and O₂ molecules.", "Magnetism: no moments survive from a start with parallel spins.", "Band gap (SCAN): 3.35 eV, direct, at Γ."]}, "run_times": {"this_calculation": ["The learned potential PET-OMat, first guess at the structure, which DFT may not use (28 atoms): 11 s on 4 vCPUs (AMD EPYC).", "VASP, SCAN single point (28 atoms, 12 k-points, spin-polarised, light settings): 14 min on 4 vCPUs (Intel Xeon).", "VASP, SCAN single point (28 atoms, 48 k-points): 8.5 min on 16 vCPUs (Intel Xeon).", "The learned potential PET-OMat, finite-difference Hessian to precondition DFT's relaxation (28 atoms): 13 s on 4 vCPUs (AMD EPYC).", "VASP, SCAN relaxation (28 atoms, 12 k-points, 4 steps): 15 min on 16 vCPUs (Intel Xeon).", "VASP, SCAN single point with band energies (28 atoms, 24 k-points, bands at 72 k-points): 29 min on 16 vCPUs (Intel Xeon).", "Together these used 15 vCPU-hours."]}}